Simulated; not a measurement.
{"property": "adsorption energy beyond DFT", "adsorbate": "pyridine", "adsorbate_name": "pyridine", "adsorbate_formula": "C5H5N", "surface": "TiN(111), with a full layer of O in the places of the next N, and H on one O in three", "series": ["Adsorption of aromatic rings on TiN(111), with a full layer of O in the places of the next N, and H on one O in three, changing the ring", "Adsorption of pyridine on the metals, nitrides and oxides that meet in selective deposition, changing the surface", "Adsorption of pyridine on TiN(111), changing how the surface is ended"], "definition": "The energy of the slab with one adsorbate, less those of the relaxed clean slab and the free adsorbate, so that a negative one means binding. It has no zero-point, thermal or spin–orbit term.", "slab": "The slab was cut from the bulk crystal, with 7 atomic layers, of which 4 are Ti. The lowest 3 are held at the bulk's places. A held layer of O covers its back. Its cell has 48 Ti, 36 N, 24 O and 4 H, and one adsorbate on one side, which is 1.08 per nm².", "structures": "A value beyond DFT is from single points on r²SCAN+rVV10's lattice and structures, and not at its own minimum. The structure with the adsorbate is the lowest found in which it stays whole, from poses that learned potentials proposed. No atom of it is within bonding distance of the surface. It accepts 1 hydrogen bond.", "methods": {"RPA": "Exact exchange and the RPA's correlation on PBEsol's orbitals, with PAW, cutoffs of 570 eV for the orbitals and 200 eV for the response, and the DFT code's own corrections for that cutoff and for the mesh. It takes the whole slab, without spin, in a cell 26 Å high, with a shifted 2×2 mesh, and the free adsorbate in a box. The slab has Fermi–Dirac smearing of 0.1 eV.", "the functionals": "Plane-wave PAW DFT, with a dipole correction and Gaussian smearing of 0.2 eV, extrapolated to none. r²SCAN+rVV10 relaxed the slabs at a cutoff of 570 eV with a shifted 2×2 mesh, and their energies are single points with a shifted 3×3 mesh. rev-vdW-DF2 and vdW-DF2 each relaxed the lowest structure and its references again, with no search of its own (so a looser form may be lower in it) and with the slab scaled to its own lattice, at 510 eV (570 for vdW-DF2). The free adsorbate is in a box, at Γ with 0.01 eV of smearing, relaxed from a conformer that the learned potential OrbMol chose. The DFT code's cutoffs are the middle of a smooth edge, and its single points have its search for lower electronic states. The slab's runs have no spin."}, "known_errors": {"beyond DFT": "This sort of face and adsorbate is unchecked against measurements. In tests of convergence alone, a finer mesh or a higher response cutoff moved the RPA by 0.01 eV (1%) on average.", "the functionals": "This sort of face wasn't checked against measurements. On others r²SCAN+rVV10 mostly bound small adsorbates too strongly, with mean errors of 23% for atoms, radicals and CO on bare metals, 31% for other molecules there and 41% on bare conducting compounds. Against the RPA on its own structures, on Cu, Ru, Mo and TiN, r²SCAN+rVV10 bound molecules more strongly by 0.42 eV on average (44%, in 38 cases), and atoms and radicals by 0.45 eV (12%, in 17). rev-vdW-DF2 did so by 21% and 13%. In 70 random cases, two searches that were at least as thorough as this one differed by over 0.05 eV in five (by up to 1.2 eV, or about 50%), and in a sixth only one of them found a minimum with the molecule whole. So a lower structure is missed in a few per cent or more. In 25 cases, 1.3 to 2 times the area moved the energy by 0.02 eV on average (1%), and 0.19 at most. On ten metallic faces two more held layers moved CO's and O's energies by 0.06 eV on average (2%), and by 0.13 at most."}, "notes": ["The full, ordered layer is an idealised ending."], "adsorption_energy_eV": {"RPA": -0.7, "r²SCAN+rVV10": -0.82, "rev-vdW-DF2": -0.78, "vdW-DF2": -0.72}, "agreement": "All the methods agree on the sign.", "structure": {"about": "In Å, from the slab's nearest atom, with z along the outward normal.", "cell_ang": [[10.347, 0.0, 0.0], [-5.174, 8.961, 0.0], [0.0, 0.0, 31.0]], "adsorbate": ["C -3.05 -1.41 2.64", "C -1.98 -2.23 2.31", "C -0.89 -1.68 1.66", "N -0.82 -0.38 1.35", "C -1.84 0.41 1.68", "C -2.98 -0.06 2.33", "H -3.93 -1.82 3.14", "H -1.99 -3.29 2.55", "H -0.06 -2.29 1.33", "H -1.76 1.45 1.38", "H -3.79 0.62 2.57"], "nearest_atoms_of_the_slab": ["H 0.00 0.00 0.00", "O 0.21 -2.88 -1.08", "O -2.37 1.59 -1.08", "O 0.21 0.10 -0.99", "H -2.40 -4.37 -0.01", "H -4.94 0.07 -0.01", "O -2.37 -1.39 -1.09", "H -2.37 4.59 -0.01", "O 0.21 3.09 -1.08", "Ti -1.57 0.10 -2.12", "O -2.38 -4.38 -0.97", "Ti 1.11 -1.44 -2.10", "Ti -1.47 -2.81 -2.11", "O -4.96 0.10 -0.97", "Ti -1.47 3.02 -2.11", "O 2.80 -1.40 -1.08"]}, "run_times": ["the RPA on PBEsol's orbitals, in the DFT code, 2 runs (112 to 123 atoms): 184 to 195 s each on one H200.", "the RPA on PBEsol's orbitals, for the free adsorbate, in the DFT code (11 atoms): 29 s on one H200."]}